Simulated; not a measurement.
{"formula": "Cs2CeCl6", "space_group": "P-3m1", "property": "surface energy and band edges", "of": {"face": "(0 1 -1 1)", "termination": "2 Cl, with Cl at 1.38 Å beneath it as cut"}, "method": {"name": "r²SCAN+rVV10 on a slab, with HSE06 for the band edges that are marked so", "program": "dft", "known_error": "In our tests on ten faces, ionisation energies were on average 0.4 eV off in HSE06 and 0.8 in r²SCAN, and up to 1.1 and 1.7 too low (MgO), and seven faces' affinities 0.3 and 0.4 eV off on average, and up to 0.9 and 1.2; the surface energy is untested."}, "notes": ["The cut breaks 15.3 Cs–Cl (3.62 to 3.72 Å) bonds per nm², for the two new faces together.", "The slab is bare and stoichiometric. A learned potential (PET-OMat) chose its cut and starting positions, from which r²SCAN+rVV10 relaxed it, with its middle held. A reconstruction may have been missed.", "The remaining notes are on the crystal's structure and ground state.", "The gap of a halide in r²SCAN+rVV10 is typically 25 to 35% too narrow, by our tests."], "structure": {"cell": {"a": 7.43, "c": 5.969}, "sites": [["Cs", "2d", "1/3", "2/3", 0.2633], ["Ce", "1a", 0, 0, 0], ["Cl", "6i", 0.1696, 0.8304, 0.757]], "relaxed_in": "r²SCAN+rVV10", "starting_structure": "a calculated one from the Materials Project", "slab": {"atoms": 45, "thickness_A": 21.9, "surface_cell": {"a": 7.43, "b": 9.53, "gamma": 112.9}}}, "values": {"surface_energy_J_per_m2": 0.18, "ionisation_energy_eV": 7.81, "electron_affinity_eV": 5.95, "ionisation_energy_hse06_eV": 8.38, "electron_affinity_hse06_eV": 5.16, "gap_at_face_eV": 1.86, "tensile_surface_stress_averaged_over_directions_N_per_m": 0.1, "outer_atoms_move_out_from_slab_middle_A": {"Cl": -0.02}}, "ground_state": {"method": "r²SCAN+rVV10", "program": "dft", "energy_above_hull_meV_per_atom": 0, "magnetic_order": "none"}, "run_times": {"this_property": ["The learned potential PET-OMat, first guess at the structure, which DFT may not use (9 atoms): 8 s on 4 vCPUs (AMD EPYC).", "The learned potential PET-OMat, screening and relaxations of candidate slabs, 3 runs (at most 128 atoms): from 32 s (1 face) to 2.6 min (12 faces) on 16 vCPUs, summing to 3.7 min.", "r²SCAN+rVV10 relaxation in a fixed cell, 6 runs (9 k-points, cell with vacuum): from 13 s (36 atoms, 2 steps) to 26 s (27 atoms, 5 steps) on 16 vCPUs, summing to 1.9 min.", "r²SCAN+rVV10 single point, 8 runs: from 10 s (9 atoms, 45 k-points) to 37 s (27 atoms, 9 k-points, cell with vacuum) on 4 vCPUs (Intel Xeon), summing to 3.0 min.", "r²SCAN+rVV10 single point, 4 runs (cell with vacuum): from 10 s (36 atoms, 9 k-points) to 19 s (45 atoms, 9 k-points) on 16 vCPUs (AMD EPYC), summing to 59 s.", "r²SCAN+rVV10 single point with band energies, 3 runs (cell with vacuum): from 14 s (36 atoms, 9 k-points, bands at 7 k-points) to 31 s (45 atoms, 9 k-points, bands at 15 k-points) on 16 vCPUs, summing to 70 s.", "r²SCAN+rVV10 single point with band energies (9 atoms, 36 k-points, bands at 1 k-point): 9 s on 4 vCPUs (Intel Xeon).", "HSE06 single point with band energies (9 atoms, 36 k-points, bands at 1 k-point): 45 s on 16 vCPUs (AMD EPYC).", "HSE06 single point, 3 runs (cell with vacuum): from 1.9 min (18 atoms, 6 k-points) to 6.8 min (27 atoms, 4 k-points) on 16 vCPUs (AMD EPYC), summing to 11 min.", "Together these used 5.4 vCPU-hours.", "These runs were for 3 cuts of its faces together."]}}